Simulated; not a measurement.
{"formula": "K4O(NO2)2", "space_group": "Ccce", "property": "electric field gradients and quadrupole couplings", "method": {"name": "r²SCAN", "program": "dft", "known_error": "In our tests on 74 crystals, 83 quadrupole couplings of various elements lay typically 10% from the measured ones, and within 25% four times in five, though small ones can be far off."}, "notes": ["The gradients are for atoms at rest. Vzz is the tensor's principal value of largest size. A coupling is the size of eQVzz/h, for the isotope's tabulated quadrupole moment Q (Stone, IAEA, INDC(NDS)-0833, 2021). A site's number counts its element's sites in the structure's order."], "caution": "The crystal's structure or ground state is in some doubt; see the notes after the results.", "structure": {"origin_choice": 2, "cell": {"a": 7.29, "b": 15.813, "c": 7.215}, "sites": [["K", "8c", 0.25, 0.75, 0], ["K", "8f", 0, 0.0859, 0.25], ["N", "8f", 0, 0.6298, 0.25], ["O", "4a", 0, 0.25, 0.25], ["O", "16i", 0.1046, 0.0874, 0.6469]], "relaxed_in": "r²SCAN", "starting_structure": "a calculated one from the Materials Project"}, "values": {"sites": {"K1": {"Vzz_1e21_V_per_m2": -9.16, "asymmetry": 0.2, "isotope": "39K", "quadrupole_coupling_size_MHz": 13.4, "highest_NQR_line_MHz": 6.72}, "K2": {"Vzz_1e21_V_per_m2": -5.21, "asymmetry": 0.11, "isotope": "39K", "quadrupole_coupling_size_MHz": 7.6, "highest_NQR_line_MHz": 3.81}, "N": {"Vzz_1e21_V_per_m2": -11.8, "asymmetry": 0.33, "Vzz_axis": "along b", "isotope": "14N", "quadrupole_coupling_size_MHz": 5.82, "highest_NQR_line_MHz": 4.84}, "O1": {"Vzz_1e21_V_per_m2": 0.67, "asymmetry": 0.29, "isotope": "17O", "quadrupole_coupling_size_MHz": 0.417, "highest_NQR_line_MHz": 0.123}, "O2": {"Vzz_1e21_V_per_m2": -20.1, "asymmetry": 0.51, "isotope": "17O", "quadrupole_coupling_size_MHz": 12.5, "highest_NQR_line_MHz": 3.57}}}, "ground_state": {"method": "r²SCAN", "program": "dft", "energy_above_hull_meV_per_atom": 42, "magnetic_order": "none"}, "notes_on_the_results": {"notes": ["By Löwdin's projections, N's p orbital along the axis of Vzz holds 1.39 electrons, and the two across it 0.93 each on average. These counts move charge from anions to cations, so they compare only between sites with like neighbours, and to about 0.03 electron. In our tests such counts followed large changes of a gradient, but not always those of about 10%.", "The remaining notes are on the crystal's structure and ground state.", "Learned potentials relaxed some other structures of this formula and put them higher, and DFT didn't calculate them, so one may still be lower.", "In r²SCAN, a gap as narrow as this crystal's is often half the real one, or less."]}, "run_times": {"this_property": ["r²SCAN single point with electric field gradients (22 atoms, 90 k-points): 25 s on 4 vCPUs (Intel Xeon).", "r²SCAN single point (22 atoms, 90 k-points): 44 s on 4 vCPUs (Intel Xeon).", "Together these used 4.6 vCPU-minutes."]}}